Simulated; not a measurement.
{"material": "Ir(001) on SiO₂(111) (α-cristobalite structure)", "family": "metal films on oxides and halides", "design": {"metal": "Ir(001)", "substrate": "cristobalite-SiO2(111)"}, "interface": "Ir(001) on SiO₂(111) (α-cristobalite structure)", "metal_structure": "fcc", "model": "A clean film on a clean face, at 0 K. It is strained to a common cell with at least six of its atoms to a layer, and never to a smaller one or a multiple of that, even where the two lattices match, so it usually meets the face at many different sites. The work of adhesion is the work to part them, or twice the metal's surface energy if that is less. The contact angle follows from it by the Young–Dupré equation.", "method": "r²SCAN+rVV10 with PAW, in the DFT code. The learned potential PET-MAD searched for the face's reconstruction and the film's placing, and DFT relaxed the lowest that it found, with the ceramic's lower half held and the film's outer layers rigid. There is no dipole correction. The film was laid on two reconstructions. The first is from a search of the face's smallest cell, and the second is the lowest that fits this cell from further searches, of larger cells too. The work is counted from the more stable interface, which is the first, to the lower of the two bare slabs and of the two free films. The structures, the distances and the work before the sides relax are that interface's. Each material's crystal, the ceramic's surface energy and the metal's were calculated once beforehand, and aren't among this design's timed runs. The crystals are from the DFT code, and a surface energy whose method isn't given above is from the DFT code.", "check_against_measurements": {"summary": "The work of adhesion was compared with published wetting, mostly read at second hand (Harding 1970, Ogino 1973, Li 1992, Gladkikh 2015, and others). Nearly all is of liquid drops, whose works were divided by 0.78, the median ratio of the liquids' measured tensions to the calculated surface energies. On 46 pairs, changes were 0.73 J/m² off, against 0.84 for predicting none, but changes of substrate alone were no better than predicting none, and Fe, Co and Ni on silica came out about 1 J/m² too low. So the least change is supported only for a change of metal. A single contact angle, fitted to all pairs, does better, at 0.60. Pairs that reacted in the laboratory were left out, though some are allowed here, such as Ti on MgO. The angle was not scored, and the height and the barrier are unchecked. Three pairs that were found later, on Y₂O₃ and BaTiO₃, were missed by 0.4 to 0.6 J/m², and leave those figures nearly as they are. Only 16 of the listed crystals were compared, so the rest are unchecked, as are films of Sb, Bi and compounds.", "properties": {"work of adhesion": {"bar": "missed, with an error in a change of 0.73 J/m² where at most 0.45 was allowed, and 73% of signs right where 80% were needed", "least_change_taken_as_resolved": "0.8 J/m²"}}, "failed": {"a work of adhesion's change between two substrates": "an error in a change of 0.68 J/m², against a bar of 0.45 and 0.60 for predicting no change"}}, "caution": "Some of these results are doubtful; see the notes after them.", "work_of_adhesion_J_per_m2": 0.31, "work_to_part_J_per_m2": 0.31, "work_to_part_before_sides_relax_J_per_m2": 1.77, "work_to_part_by_PET_MAD_J_per_m2": null, "given_back_as_sides_relax_J_per_m2": null, "contact_angle_degrees": 156, "metal_surface_energy_J_per_m2": 3.55, "ceramic_surface_energy_mean_of_both_faces_J_per_m2": null, "first_layer_above_highest_ceramic_atom_angstrom": 1.83, "first_layer_to_nearest_ceramic_atom": {"Ir–Si": {"least_angstrom": 2.31, "mean_angstrom": 3.36, "film_atoms": 14, "film_atoms_near_the_least": 2, "near_means_within_angstrom": 0.35}, "Ir–O": {"least_angstrom": 2.17, "mean_angstrom": 2.94, "film_atoms": 14, "film_atoms_near_the_least": 4, "near_means_within_angstrom": 0.35}}, "in_the_top_angstrom_of_a_cell_of_the_bare_face": "3 O and 1 Si, for the reconstruction under the film", "area_angstrom2": 105.0, "film_principal_strains": [0.066, -0.0427], "angle_as_laid_between_film_shortest_in_plane_bond_and_face_shortest_repeat_degrees": 11.3, "k_mesh": [3, 2, 1], "electron_barrier_with_HSE06_edges_eV": 5.0, "ceramic_HSE06_gap_on_its_mesh_eV": 7.63, "barrier_range_over_the_middle_atoms_eV": 0.64, "barrier_definition": "The bulk's HSE06 conduction edge, lined up on the electrostatic potential at the slab's middle atoms, less the slab's r²SCAN+rVV10 Fermi level. The range is the span of those atoms' line-ups. That span is between single sites of a thin, relaxed slab, and isn't the mean's error. In 173 test designs the innermost atoms alone moved the mean by at most about 0.25 eV.", "crystals": ["SiO₂ is indexed in P41212, with a = 4.897 Å, c = 6.746 Å, as DFT relaxed it. It started from the Crystallography Open Database's entry 9009686, which PET-MAD relaxed first."], "structure_relaxed_by_PET_MAD": {"cell_angstrom": [[3.463, 7.583, 0.0], [-10.388, 7.583, 0.0], [0.0, 0.0, 30.589]], "elements": ["Si", "Si", "O", "O", "O", "O", "O", "O", "Si", "Si", "O", "O", "O", "O", "O", "O", "Si", "Si", "O", "O", "Si", "Si", "O", "O", "Si", "Si", "O", "O", "O", "O", "O", "O", "Si", "Si", "O", "O", "O", "O", "O", "O", "Si", "Si", "O", "O", "Si", "Si", "O", "O", "Si", "Si", "O", "O", "O", "O", "O", "O", "Si", "Si", "O", "O", "O", "O", "O", "O", "Si", "Si", "O", "O", "Si", "Si", "O", "O", "Si", "Si", "O", "O", "O", "O", "O", "O", "Si", "Si", "O", "O", "O", "O", "O", "O", "Si", "Si", "O", "O", "Si", "Si", "O", "O", "Ir", "Ir", "Ir", "Ir", "Ir", "Ir", "Ir", "Ir", "Ir", "Ir", "Ir", "Ir", "Ir", "Ir", "Ir", "Ir", "Ir", "Ir", "Ir", "Ir", "Ir", "Ir", "Ir", "Ir", "Ir", "Ir", "Ir", "Ir", "Ir", "Ir", "Ir", "Ir", "Ir", "Ir", "Ir", "Ir", "Ir", "Ir", "Ir", "Ir", "Ir", "Ir", "Ir", "Ir", "Ir", "Ir", "Ir", "Ir", "Ir", "Ir", "Ir", "Ir", "Ir", "Ir", "Ir", "Ir"], "positions_angstrom": [[-5.518, 10.136, 6.587], [-2.056, 2.553, 6.587], [-5.874, 11.367, 5.529], [-2.411, 3.784, 5.529], [-0.776, 6.009, 5.5], [-7.701, 6.009, 5.5], [-4.474, 8.885, 6.311], [-1.011, 1.303, 6.311], [-5.589, 12.96, 5.773], [-2.127, 5.378, 5.773], [-6.952, 9.458, 6.882], [-0.026, 9.458, 6.882], [-1.386, 3.483, 7.754], [-4.848, 11.066, 7.754], [-6.877, 13.843, 6.253], [-3.414, 6.26, 6.253], [3.191, 7.64, 7.12], [-3.734, 7.64, 7.12], [1.288, 3.142, 7.768], [-2.175, 10.724, 7.768], [-8.193, 9.394, 7.914], [-1.268, 9.394, 7.914], [-9.209, 8.147, 7.672], [-2.284, 8.147, 7.672], [0.019, 3.789, 8.517], [-3.444, 11.372, 8.517], [0.3, 5.366, 8.651], [-6.625, 5.366, 8.651], [2.214, 7.22, 8.347], [-4.711, 7.22, 8.347], [-7.479, 9.394, 9.36], [-0.554, 9.394, 9.36], [1.39, 6.3, 9.413], [-5.535, 6.3, 9.413], [-0.203, 3.077, 9.958], [-3.666, 10.66, 9.958], [2.387, 5.367, 10.265], [-4.538, 5.367, 10.265], [0.516, 7.231, 10.412], [-6.409, 7.231, 10.412], [-6.932, 8.723, 10.718], [-0.007, 8.723, 10.718], [-5.673, 12.137, 10.861], [-2.21, 4.555, 10.861], [-1.303, 3.244, 11.119], [-4.766, 10.826, 11.119], [-5.673, 9.515, 11.377], [-2.21, 1.932, 11.377], [-6.925, 12.921, 11.508], [-3.463, 5.339, 11.508], [-2.875, 6.797, 11.806], [-6.342, 14.352, 11.937], [-8.089, 8.711, 11.82], [-1.178, 8.76, 11.79], [-0.463, 3.432, 12.493], [-3.935, 10.992, 12.514], [-8.907, 7.763, 12.838], [-1.974, 7.742, 12.746], [-7.838, 12.352, 12.709], [-4.196, 4.784, 12.834], [-0.937, 6.953, 13.682], [-7.914, 6.999, 13.836], [0.445, 1.128, 13.622], [-3.024, 8.641, 13.541], [-0.017, 2.652, 13.826], [-3.433, 10.162, 13.805], [1.203, 6.108, 14.76], [-5.771, 5.981, 14.766], [2.039, 4.823, 14.258], [-4.838, 4.754, 14.342], [1.169, 3.48, 14.53], [-2.195, 10.944, 14.482], [-0.316, 6.838, 15.202], [-7.241, 6.709, 15.309], [-6.32, 8.058, 15.886], [0.476, 8.248, 15.801], [-1.336, 2.526, 14.775], [-4.681, 9.938, 14.812], [-6.907, 12.223, 14.998], [-3.514, 4.654, 15.317], [-5.27, 9.219, 16.117], [-1.79, 1.679, 16.061], [-0.886, 5.34, 15.885], [-4.385, 12.746, 15.855], [-4.043, 8.57, 17.118], [-0.587, 0.784, 16.704], [-5.826, 10.613, 16.859], [-2.141, 3.14, 17.034], [-5.841, 12.135, 16.179], [-2.301, 4.736, 16.348], [-8.571, 7.455, 16.253], [-1.793, 7.635, 15.926], [-2.575, 7.684, 17.286], [-6.35, 14.899, 17.212], [-2.872, 5.903, 17.508], [-6.612, 13.153, 17.304], [1.721, 13.288, 19.356], [1.391, 10.585, 19.273], [1.12, 7.903, 19.407], [4.353, 12.818, 19.414], [-1.183, 13.837, 19.422], [-1.376, 11.18, 19.424], [1.832, 16.016, 19.317], [-3.61, 17.128, 19.379], [-3.811, 14.448, 19.422], [-3.992, 11.786, 19.395], [-0.864, 16.614, 19.32], [4.143, 10.132, 19.414], [-6.5, 15.056, 19.513], [-3.323, 19.932, 19.333], [3.075, 14.467, 21.239], [2.808, 11.762, 21.216], [2.565, 9.094, 21.237], [2.339, 6.339, 21.271], [0.372, 14.988, 21.249], [0.132, 12.274, 21.246], [-0.093, 9.585, 21.203], [-2.085, 18.253, 21.154], [-2.303, 15.542, 21.237], [-2.597, 12.829, 21.296], [-2.846, 10.092, 21.241], [-4.769, 18.813, 21.216], [-5.003, 16.117, 21.29], [-5.3, 13.362, 21.272], [1.628, 13.364, 23.172], [1.381, 10.656, 23.172], [1.133, 7.948, 23.172], [4.349, 12.822, 23.172], [-1.093, 13.906, 23.172], [-1.34, 11.197, 23.172], [1.875, 16.072, 23.172], [-3.566, 17.155, 23.172], [-3.813, 14.447, 23.172], [-4.061, 11.739, 23.172], [-0.845, 16.614, 23.172], [4.101, 10.114, 23.172], [-6.534, 14.989, 23.172], [-3.319, 19.863, 23.172], [3.112, 14.447, 25.089], [2.865, 11.739, 25.089], [2.617, 9.031, 25.089], [2.37, 6.323, 25.089], [0.391, 14.989, 25.089], [0.144, 12.281, 25.089], [-0.103, 9.573, 25.089], [-2.082, 18.238, 25.089], [-2.329, 15.53, 25.089], [-2.577, 12.822, 25.089], [-2.824, 10.114, 25.089], [-4.803, 18.78, 25.089], [-5.05, 16.072, 25.089], [-5.297, 13.364, 25.089]]}, "structure_relaxed_by_DFT": {"cell_angstrom": [[3.463, 7.583, 0.0], [-10.388, 7.583, 0.0], [0.0, 0.0, 30.589]], "elements": ["Si", "Si", "O", "O", "O", "O", "O", "O", "Si", "Si", "O", "O", "O", "O", "O", "O", "Si", "Si", "O", "O", "Si", "Si", "O", "O", "Si", "Si", "O", "O", "O", "O", "O", "O", "Si", "Si", "O", "O", "O", "O", "O", "O", "Si", "Si", "O", "O", "Si", "Si", "O", "O", "Si", "Si", "O", "O", "O", "O", "O", "O", "Si", "Si", "O", "O", "O", "O", "O", "O", "Si", "Si", "O", "O", "Si", "Si", "O", "O", "Si", "Si", "O", "O", "O", "O", "O", "O", "Si", "Si", "O", "O", "O", "O", "O", "O", "Si", "Si", "O", "O", "Si", "Si", "O", "O", "Ir", "Ir", "Ir", "Ir", "Ir", "Ir", "Ir", "Ir", "Ir", "Ir", "Ir", "Ir", "Ir", "Ir", "Ir", "Ir", "Ir", "Ir", "Ir", "Ir", "Ir", "Ir", "Ir", "Ir", "Ir", "Ir", "Ir", "Ir", "Ir", "Ir", "Ir", "Ir", "Ir", "Ir", "Ir", "Ir", "Ir", "Ir", "Ir", "Ir", "Ir", "Ir", "Ir", "Ir", "Ir", "Ir", "Ir", "Ir", "Ir", "Ir", "Ir", "Ir", "Ir", "Ir", "Ir", "Ir"], "positions_angstrom": [[-5.518, 10.136, 6.587], [-2.056, 2.553, 6.587], [-5.874, 11.367, 5.529], [-2.411, 3.784, 5.529], [-0.776, 6.009, 5.5], [-7.701, 6.009, 5.5], [-4.474, 8.885, 6.311], [-1.011, 1.303, 6.311], [-5.589, 12.96, 5.773], [-2.127, 5.378, 5.773], [-6.952, 9.458, 6.882], [-0.026, 9.458, 6.882], [-1.386, 3.483, 7.754], [-4.848, 11.066, 7.754], [-6.877, 13.843, 6.253], [-3.414, 6.26, 6.253], [3.191, 7.64, 7.12], [-3.734, 7.64, 7.12], [1.288, 3.142, 7.768], [-2.175, 10.724, 7.768], [-8.193, 9.394, 7.914], [-1.268, 9.394, 7.914], [-9.209, 8.147, 7.672], [-2.284, 8.147, 7.672], [0.019, 3.789, 8.517], [-3.444, 11.372, 8.517], [0.3, 5.366, 8.651], [-6.625, 5.366, 8.651], [2.214, 7.22, 8.347], [-4.711, 7.22, 8.347], [-7.479, 9.394, 9.36], [-0.554, 9.394, 9.36], [1.39, 6.3, 9.413], [-5.535, 6.3, 9.413], [-0.203, 3.077, 9.958], [-3.666, 10.66, 9.958], [2.387, 5.367, 10.265], [-4.538, 5.367, 10.265], [0.516, 7.231, 10.412], [-6.409, 7.231, 10.412], [-6.932, 8.723, 10.718], [-0.007, 8.723, 10.718], [-5.673, 12.137, 10.861], [-2.21, 4.555, 10.861], [-1.303, 3.244, 11.119], [-4.766, 10.826, 11.119], [-5.673, 9.515, 11.377], [-2.21, 1.932, 11.377], [-6.925, 12.921, 11.508], [-3.463, 5.339, 11.508], [-2.885, 6.802, 11.803], [-6.352, 14.354, 11.942], [-8.091, 8.713, 11.821], [-1.177, 8.763, 11.795], [-0.459, 3.44, 12.492], [-3.929, 10.999, 12.512], [-8.913, 7.765, 12.835], [-1.98, 7.741, 12.74], [-7.848, 12.346, 12.702], [-4.193, 4.779, 12.838], [-0.943, 6.933, 13.666], [-7.925, 6.99, 13.83], [0.441, 1.13, 13.626], [-3.028, 8.637, 13.544], [-0.022, 2.654, 13.822], [-3.436, 10.16, 13.799], [1.197, 6.107, 14.765], [-5.782, 5.972, 14.766], [2.027, 4.821, 14.249], [-4.85, 4.749, 14.337], [1.158, 3.48, 14.541], [-2.197, 10.934, 14.488], [-0.328, 6.837, 15.189], [-7.252, 6.699, 15.302], [-6.323, 8.048, 15.88], [0.457, 8.251, 15.797], [-1.348, 2.535, 14.766], [-4.694, 9.95, 14.798], [-6.915, 12.219, 14.978], [-3.54, 4.659, 15.333], [-5.287, 9.222, 16.094], [-1.808, 1.683, 16.045], [-0.904, 5.347, 15.898], [-4.398, 12.732, 15.854], [-4.044, 8.584, 17.084], [-0.6, 0.79, 16.67], [-5.858, 10.604, 16.845], [-2.154, 3.15, 17.021], [-5.858, 12.127, 16.163], [-2.323, 4.748, 16.347], [-8.574, 7.447, 16.248], [-1.81, 7.634, 15.885], [-2.574, 7.718, 17.252], [-6.376, 14.894, 17.18], [-2.9, 5.944, 17.506], [-6.64, 13.151, 17.271], [1.741, 13.309, 19.317], [1.368, 10.61, 19.235], [1.13, 7.916, 19.356], [4.361, 12.818, 19.363], [-1.188, 13.851, 19.343], [-1.39, 11.157, 19.366], [1.852, 16.038, 19.285], [-3.579, 17.146, 19.334], [-3.829, 14.459, 19.363], [-4.01, 11.78, 19.353], [-0.842, 16.618, 19.285], [4.132, 10.121, 19.377], [-6.498, 15.055, 19.48], [-3.332, 19.946, 19.295], [3.076, 14.474, 21.178], [2.825, 11.753, 21.145], [2.558, 9.096, 21.166], [2.341, 6.342, 21.194], [0.377, 14.977, 21.172], [0.149, 12.26, 21.148], [-0.081, 9.587, 21.15], [-2.081, 18.253, 21.13], [-2.285, 15.527, 21.16], [-2.574, 12.814, 21.213], [-2.851, 10.094, 21.187], [-4.77, 18.814, 21.149], [-4.986, 16.118, 21.212], [-5.294, 13.352, 21.193], [1.63, 13.368, 23.094], [1.383, 10.66, 23.094], [1.136, 7.952, 23.094], [4.351, 12.827, 23.094], [-1.09, 13.91, 23.094], [-1.338, 11.202, 23.094], [1.878, 16.076, 23.094], [-3.564, 17.16, 23.094], [-3.811, 14.452, 23.094], [-4.058, 11.744, 23.094], [-0.843, 16.618, 23.094], [4.104, 10.119, 23.094], [-6.532, 14.993, 23.094], [-3.316, 19.868, 23.094], [3.114, 14.452, 25.011], [2.867, 11.744, 25.011], [2.62, 9.036, 25.011], [2.372, 6.328, 25.011], [0.394, 14.993, 25.011], [0.146, 12.285, 25.011], [-0.101, 9.577, 25.011], [-2.08, 18.243, 25.011], [-2.327, 15.535, 25.011], [-2.574, 12.827, 25.011], [-2.822, 10.119, 25.011], [-4.8, 18.784, 25.011], [-5.048, 16.076, 25.011], [-5.295, 13.368, 25.011]]}, "notes_on_the_results": {"warnings": ["The interface on the other reconstruction lies within 0.1 J/m² of this one, which is too near to tell which would form. It has a height of 2.82 Å. It has a barrier of 3.62 eV.", "The film lies on a reconstruction that, when bare, is 0.61 J/m² above the other. The work to part assumes that the face has time to rebuild as it's bared, and would be 0.92 J/m² if it hadn't.", "The face's reconstructions come from short searches, so the film or the bare face may prefer yet another."], "why_null": "work_to_part_by_PET_MAD_J_per_m2 and given_back_as_sides_relax_J_per_m2 weren't calculated for the slabs that give the work to part. Values of ceramic_surface_energy_mean_of_both_faces_J_per_m2 that aren't known to be sound are left out."}, "run_times": ["search of a film's placings with PET-MAD (152 atoms): 117 s on 16 vCPUs (Intel Xeon).", "r²SCAN+rVV10 relaxation of a slab, 5 runs (56 to 152 atoms): 49 to 599 s each on 16 vCPUs (AMD EPYC).", "r²SCAN+rVV10 single point of a bare slab, 2 runs (96 atoms): 54 to 76 s each on 16 vCPUs (Intel Xeon).", "r²SCAN+rVV10 single point of a bare film in the DFT code, 2 runs (56 atoms): 88 to 151 s each on 16 vCPUs (Intel Xeon).", "r²SCAN+rVV10 single point of a joined cell, 2 runs (152 atoms): 184 to 281 s each on 16 vCPUs (Intel Xeon).", "r²SCAN+rVV10 single point of a crystal (12 atoms): 11 s on 16 vCPUs (Intel Xeon).", "HSE06 single point of a crystal (12 atoms): 13 s on 16 vCPUs (AMD EPYC).", "search of a film's placings with PET-MAD (152 atoms): 66 s on 16 vCPUs (Intel Xeon).", "r²SCAN+rVV10 relaxation of a joined cell (152 atoms): 741 s on 16 vCPUs (Intel Xeon).", "r²SCAN+rVV10 relaxation of a bare slab, 2 runs (96 atoms): 100 to 147 s each on 16 vCPUs (Intel Xeon).", "r²SCAN+rVV10 relaxation of a bare film in the DFT code, 2 runs (56 atoms): 222 to 264 s each on 16 vCPUs (Intel Xeon)."]}